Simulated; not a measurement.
{"formula": "ZnS", "space_group": "P6_3mc", "property": "Raman spectrum", "method": {"name": "harmonic modes at Γ, from force constants, Born charges and Raman tensors by perturbation theory in r²SCAN, with Placzek's formula for a powder's areas at 532 nm and 300 K, off resonance", "program": "The DFT code, with our own scripts for the modes, their symmetries and their areas", "known_error": "In our tests on 40 insulators, half of 110 measured Raman lines were met within 1.4%, and nine in ten within 7%; the line of largest area was the one that is measured strongest in 8 of 10 crystals (whose spectra we took from memory), and no efficiency was set against a measured one."}, "notes": ["Strongest means of largest area. Widths aren't calculated, and a narrow line may stand taller.", "Only a few kinds of bond are examined in naming a mode's motion, so it may also stretch others.", "Polar modes are given at their transverse frequencies, with only the Raman area that is scattered within about 15 cm⁻¹ of those. Their longitudinal and oblique waves scatter at other frequencies, and are left out of the lines, the total and the shares.", "Stability away from Γ wasn't calculated.", "The remaining notes are on the crystal's structure and ground state.", "The gap in r²SCAN is typically 20 to 30% too narrow, by our tests."], "caution": "Some of these results are doubtful; see the notes after them.", "values": {"lines_allowed_by_symmetry": 40, "strongest_line_cm-1": 274, "strongest_line_percent_of_area": 40, "strongest_line_efficiency_1e-9_per_cm_per_sr": 15, "total_efficiency_1e-9_per_cm_per_sr": 37, "lines": [{"frequency_cm-1": 20, "symmetry": "E2", "area_percent_of_strongest": null, "kinetic_energy_and_motion": "Zn 68%, S 32%"}, {"frequency_cm-1": 21, "symmetry": "E2", "area_percent_of_strongest": null, "kinetic_energy_and_motion": "Zn 68%, S 32%"}, {"frequency_cm-1": 38, "symmetry": "E1", "area_percent_of_strongest": null, "kinetic_energy_and_motion": "Zn 69%, S 31%"}, {"frequency_cm-1": 38, "symmetry": "E1", "area_percent_of_strongest": null, "kinetic_energy_and_motion": "Zn 69%, S 31%"}, {"frequency_cm-1": 52, "symmetry": "E2", "area_percent_of_strongest": "<1", "kinetic_energy_and_motion": "Zn 71%, S 29%"}, {"frequency_cm-1": 52, "symmetry": "E2", "area_percent_of_strongest": 4, "kinetic_energy_and_motion": "Zn 71%, S 29%"}, {"frequency_cm-1": 62, "symmetry": "E1", "area_percent_of_strongest": "<1", "kinetic_energy_and_motion": "Zn 73%, S 27%"}, {"frequency_cm-1": 62, "symmetry": "E1", "area_percent_of_strongest": "<1", "kinetic_energy_and_motion": "Zn 73%, S 27%"}, {"frequency_cm-1": 68, "symmetry": "E2", "area_percent_of_strongest": "<1", "kinetic_energy_and_motion": "Zn 75%, S 25%"}, {"frequency_cm-1": 68, "symmetry": "E2", "area_percent_of_strongest": 1, "kinetic_energy_and_motion": "Zn 75%, S 25%"}, {"frequency_cm-1": 71, "symmetry": "E1", "area_percent_of_strongest": "<1", "kinetic_energy_and_motion": "Zn 75%, S 25%"}, {"frequency_cm-1": 71, "symmetry": "E1", "area_percent_of_strongest": "<1", "kinetic_energy_and_motion": "Zn 75%, S 25%"}, {"frequency_cm-1": 72, "symmetry": "E2", "area_percent_of_strongest": "<1", "kinetic_energy_and_motion": "Zn 76%, S 24%"}, {"frequency_cm-1": 88, "symmetry": "A1", "area_percent_of_strongest": "<1", "kinetic_energy_and_motion": "Zn 71%, S 29%"}, {"frequency_cm-1": 88, "symmetry": "A1", "area_percent_of_strongest": "<1", "kinetic_energy_and_motion": "Zn 71%, S 29%"}, {"frequency_cm-1": 156, "symmetry": "A1", "area_percent_of_strongest": "<1", "kinetic_energy_and_motion": "Zn 83%, S 17%"}, {"frequency_cm-1": 157, "symmetry": "A1", "area_percent_of_strongest": "<1", "kinetic_energy_and_motion": "Zn 83%, S 17%"}, {"frequency_cm-1": 192, "symmetry": "A1", "area_percent_of_strongest": "<1", "kinetic_energy_and_motion": "Zn 95%"}, {"frequency_cm-1": 192, "symmetry": "A1", "area_percent_of_strongest": "<1", "kinetic_energy_and_motion": "Zn 95%"}, {"frequency_cm-1": 273, "symmetry": "A1", "area_percent_of_strongest": 57, "kinetic_energy_and_motion": "S 67%, Zn 33%; stretches Zn–S"}, {"frequency_cm-1": 273, "symmetry": "E1", "area_percent_of_strongest": 55, "kinetic_energy_and_motion": "S 67%, Zn 33%; stretches Zn–S"}, {"frequency_cm-1": 274, "symmetry": "E2", "area_percent_of_strongest": 100, "kinetic_energy_and_motion": "S 68%, Zn 32%; stretches Zn–S"}, {"frequency_cm-1": 274, "symmetry": "E2", "area_percent_of_strongest": 10, "kinetic_energy_and_motion": "S 68%, Zn 32%; stretches Zn–S"}, {"frequency_cm-1": 275, "symmetry": "E1", "area_percent_of_strongest": "<1", "kinetic_energy_and_motion": "S 69%, Zn 31%; stretches Zn–S"}, {"frequency_cm-1": 276, "symmetry": "E1", "area_percent_of_strongest": "<1", "kinetic_energy_and_motion": "S 69%, Zn 31%; stretches Zn–S"}, {"frequency_cm-1": 278, "symmetry": "E2", "area_percent_of_strongest": 7, "kinetic_energy_and_motion": "S 71%, Zn 29%; stretches Zn–S"}, {"frequency_cm-1": 280, "symmetry": "E2", "area_percent_of_strongest": "<1", "kinetic_energy_and_motion": "S 71%, Zn 29%; stretches Zn–S"}, {"frequency_cm-1": 281, "symmetry": "E1", "area_percent_of_strongest": "<1", "kinetic_energy_and_motion": "S 73%, Zn 27%; stretches Zn–S"}, {"frequency_cm-1": 283, "symmetry": "E1", "area_percent_of_strongest": "<1", "kinetic_energy_and_motion": "S 73%, Zn 27%; stretches Zn–S"}, {"frequency_cm-1": 284, "symmetry": "E2", "area_percent_of_strongest": 2, "kinetic_energy_and_motion": "S 74%, Zn 26%; stretches Zn–S"}, {"frequency_cm-1": 286, "symmetry": "E2", "area_percent_of_strongest": "<1", "kinetic_energy_and_motion": "S 75%, Zn 25%; stretches Zn–S"}, {"frequency_cm-1": 286, "symmetry": "E1", "area_percent_of_strongest": "<1", "kinetic_energy_and_motion": "S 75%, Zn 25%; stretches Zn–S"}, {"frequency_cm-1": 288, "symmetry": "E1", "area_percent_of_strongest": "<1", "kinetic_energy_and_motion": "S 75%, Zn 25%; stretches Zn–S"}, {"frequency_cm-1": 288, "symmetry": "E2", "area_percent_of_strongest": "<1", "kinetic_energy_and_motion": "S 76%, Zn 24%; stretches Zn–S"}, {"frequency_cm-1": 338, "symmetry": "A1", "area_percent_of_strongest": "<1", "kinetic_energy_and_motion": "S 95%; stretches Zn–S"}, {"frequency_cm-1": 338, "symmetry": "A1", "area_percent_of_strongest": 3, "kinetic_energy_and_motion": "S 94%; stretches Zn–S"}, {"frequency_cm-1": 339, "symmetry": "A1", "area_percent_of_strongest": 1, "kinetic_energy_and_motion": "S 83%, Zn 17%; stretches Zn–S"}, {"frequency_cm-1": 339, "symmetry": "A1", "area_percent_of_strongest": "<1", "kinetic_energy_and_motion": "S 83%, Zn 17%; stretches Zn–S"}, {"frequency_cm-1": 341, "symmetry": "A1", "area_percent_of_strongest": "<1", "kinetic_energy_and_motion": "S 71%, Zn 29%; stretches Zn–S"}, {"frequency_cm-1": 341, "symmetry": "A1", "area_percent_of_strongest": "<1", "kinetic_energy_and_motion": "S 72%, Zn 28%; stretches Zn–S"}], "optical_modes_by_where_symmetry_allows_them": {"Raman": "14E2", "Raman and infrared": "13A1 + 13E1", "neither Raman nor infrared": "14B1"}, "mean_electronic_permittivity": 5.43}, "measured": ["Measured on ZnS (phase not stated): electronic permittivity 5.2.", "Measured on ZnS (phase not stated): electronic permittivity 5.", "Measured on ZnS (F-43m): electronic permittivity 5.13."], "structure": {"cell": {"a": 3.81, "c": 43.577}, "sites": [["Zn", "2a", 0, 0, 0], ["Zn", "2a", 0, 0, 0.2142], ["Zn", "2b", "1/3", "2/3", 0.0714], ["Zn", "2b", "1/3", "2/3", 0.2856], ["Zn", "2b", "1/3", "2/3", 0.4286], ["Zn", "2b", "1/3", "2/3", 0.6428], ["Zn", "2b", "1/3", "2/3", 0.8571], ["S", "2a", 0, 0, 0.0535], ["S", "2a", 0, 0, 0.2677], ["S", "2b", "1/3", "2/3", 0.1249], ["S", "2b", "1/3", "2/3", 0.3391], ["S", "2b", "1/3", "2/3", 0.4821], ["S", "2b", "1/3", "2/3", 0.6963], ["S", "2b", "1/3", "2/3", 0.9107]], "relaxed_in": "r²SCAN", "starting_structure": "a calculated one from the Materials Project"}, "ground_state": {"method": "r²SCAN", "program": "dft", "energy_above_hull_meV_per_atom": 0, "magnetic_order": "none"}, "notes_on_the_results": {"notes": ["Its lines under 50 cm⁻¹ aren't counted among the strongest, in the shares or in the efficiencies. They lie close to the laser's own line, and their areas go nearly as the inverse square of an unsure frequency. As calculated, and in percent of the strongest line above 50 cm⁻¹, those areas are 2 at 20, 38 at 21, under 1 at 38 and under 1 at 38 cm⁻¹.", "A spectrum might not resolve the strongest and the lines at 273.0, 273.3, 274.3 and 275.4 cm⁻¹. As one line, they would have an efficiency of 32.7 × 10⁻⁹ per cm and steradian, but only vibrations that symmetry makes equal count as one line here.", "For the three strongest lines above 50 cm⁻¹, the sites with at least 15% of the kinetic energy are: S1 (16%) in the E2 line at 274 cm⁻¹; none in the A1 line at 273 cm⁻¹; none in the E1 line at 273 cm⁻¹. An element's sites are numbered in the structure's order.", "With a least direct gap of only 2.71 eV in r²SCAN, the Raman strengths are rough, and in our test a gap of 1.2 eV gave ZnO the wrong strongest line. They grow fast as a gap narrows, so any error in the gap shows in them, and a laser of 2.33 eV that is near the real gap, or above it, gives other strengths, by resonance."]}, "run_times": {"this_property": ["r²SCAN DFPT Γ-point phonons, permittivity and Born charges with their ground state (28 atoms, 49 k-points, further k-points of its own for the field's response): 4.1 min on 16 vCPUs (AMD EPYC).", "r²SCAN DFPT Raman tensors and χ⁽²⁾ with their ground state (28 atoms, 36 k-points, 121-point k-mesh for the density and further k-points of its own for the field's response): 7.6 min on 16 vCPUs (Intel Xeon).", "Together these used 3.1 vCPU-hours."]}}